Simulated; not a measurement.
{"formula": "LiZnCl3", "space_group": "Cmc2_1", "property": "spin–orbit splittings at the band edges", "method": {"name": "r²SCAN with spin–orbit coupling", "program": "dft", "known_error": "In our tests on 11 semiconductors with no atom heavier than tellurium, r²SCAN's split-off energies were typically 5% under the measured ones (in Carrier and Wei, arXiv:cond-mat/0403409), while its gaps are usually too narrow, and its spin splittings have had only one test against measurement (Sakano et al., arXiv:1205.3005)."}, "notes": ["The bands, and so the gap, were made self-consistent with spin–orbit coupling, with no atom moved.", "The remaining notes are on the crystal's structure and ground state.", "The gap of a halide in r²SCAN+rVV10 is typically 25 to 35% too narrow, by our tests."], "caution": "Some of these results are doubtful; see the notes after them.", "values": {"r²SCAN_gap_without_the_coupling_eV": 5.0, "r²SCAN_gap_with_the_coupling_eV": 4.98, "valence_top_at": "Γ", "conduction_bottom_at": "Γ", "valence_spin_splitting_meV": 0, "valence_spin_splitting_coefficient_α_eV_Å": "under 0.05", "conduction_spin_splitting_meV": 0, "conduction_spin_splitting_coefficient_α_eV_Å": "under 0.05"}, "structure": {"cell": {"a": 3.667, "b": 19.07, "c": 6.088}, "sites": [["Li", "4a", 0, 0.1768, 0], ["Zn", "4a", 0, 0.3881, 0.0497], ["Cl", "4a", 0, 0.0567, 0.6956], ["Cl", "4a", 0, 0.2826, 0.2286], ["Cl", "4a", 0, 0.3863, 0.6863]], "relaxed_in": "r²SCAN+rVV10", "starting_structure": "a calculated one from the Alexandria database"}, "ground_state": {"method": "r²SCAN+rVV10", "program": "dft", "energy_above_hull_meV_per_atom": 8, "magnetic_order": "none"}, "notes_on_the_results": {"notes": ["Without the coupling, the valence edge at Γ has three levels within 181 meV. With it, the second pair of levels there lies 147 meV lower than the first, and the third 225 meV lower. The closest fit to one threefold level has a split-off energy of 98 meV. That doesn't count as a value, since without the coupling another level lies only 42 meV beyond them, and may be among those pairs.", "Without the coupling, the conduction edge isn't a threefold level that lies clear of the other bands, so it gets no split-off energy.", "Spins at the valence edge: the band's two branches lie within 1 meV of each other. Near Γ they have no splitting that is linear in k, or one with a coefficient under 0.05 eV Å. The fit gives about 0.021, which is too small to be resolved here.", "Spins at the conduction edge: the band's two branches lie within 1 meV of each other. Near Γ they have no splitting that is linear in k, or one with a coefficient under 0.05 eV Å. The fit gives about 0.009, which is too small to be resolved here."]}, "run_times": {"this_property": ["r²SCAN single point, 2 runs (10 atoms): 7 s (40 k-points) and 14 s (240 k-points) on 4 vCPUs (Intel Xeon).", "r²SCAN single point with band energies, 2 runs (10 atoms, 40 k-points): 8 s (bands at 4 k-points) and 15 s (bands at 62 k-points) on 4 vCPUs (Intel Xeon).", "r²SCAN+SOC single point with band energies (10 atoms, 40 k-points, with a search for the band edges over many further k-points): 19 s on 16 vCPUs (AMD EPYC).", "Together these used 8.0 vCPU-minutes."]}}